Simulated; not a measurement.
{"formula": "Cs2PbHgO4", "space_group": "C2", "property": "relaxed structure and formation energy", "method": {"name": "r²SCAN", "program": "dft", "known_error": "On oxides and halides in our tests, it missed measured formation enthalpies by 0.07 eV per atom and volumes by 1% on average. Its competing phases and elements may have used any of our builds. Put on one zero, their energies agreed within 0.13 meV per atom in nine of ten, but about one magnetic run in fifty ended in another state."}, "notes": ["A learned potential took the relaxation's first steps, and DFT finished it. No distortion of lower symmetry was looked for, except any that an order of spins or orbitals brings, so the crystal may be unstable against one.", "The values with spin–orbit coupling rest on a further run, with no atom moved. All the others leave it out. In our tests on four compounds of Pb, formation energies lay 0.12 eV per atom below measured enthalpies on average without the coupling, and 0.03 below with it.", "The hull is built from a list of measured and predicted phases of these elements, in the same method. Most of those were relaxed by a learned potential and then loosely by DFT, which in a few left the potential's cell as it was.", "Without spin–orbit coupling, which lowers free atoms of Tl, Pb, Bi and Po, the cohesive energy is too high.", "A label such as Cs1 counts that element's sites, in the structure's order.", "The formation energy is relative to bcc Cs, fcc Pb, solid Hg and O₂ molecules.", "Our list of phases has no other structure of this formula, so none was compared.", "The gap in r²SCAN is typically 20 to 30% too narrow, by our tests."], "values": {"formation_energy_eV_per_atom": -1.08, "energy_above_hull_meV_per_atom": 36, "cohesive_energy_eV_per_atom": 3.08, "band_gap_eV": 1.69, "gap_is_direct": false, "least_direct_gap_eV": 1.85, "density_g_per_cm3": 6.97, "volume_Å3_per_atom": 21.96, "magnetic_order": "none", "formation_energy_with_spin_orbit_eV_per_atom": -1.059, "band_gap_with_spin_orbit_eV": 1.68, "least_direct_gap_with_spin_orbit_eV": 1.85, "dimensions_of_bonding": 3, "is_polar": true, "nearest_neighbours_Å": {"Pb–O": 2.03, "Hg–O": 2.05, "Cs–O": 2.99}, "neighbours": {"Cs1": "8 O (6 at 3.08 to 3.22 and 2 at 3.95 Å), 2 Cs at 3.75 Å and 2 Hg at 3.77 Å [2 more O at 4.39 Å]", "Cs2": "6 O (2 at 2.99, 2 at 3.04 and 2 at 3.24 Å)", "Pb": "4 O (2 at 2.03 and 2 at 2.16 Å) [PbO₄ tetrahedron, angles 100 to 135°]", "Hg": "4 O (2 at 2.05 and 2 at 2.61 Å, the nearest two 168° apart) [HgO₄, with angles of 91, 96, 97 and 168°]", "O1": "1 Hg at 2.05 Å, 1 Pb at 2.16 Å (Hg–O–Pb 117°) and 3 Cs (1 at 2.99, 1 at 3.08 and 1 at 3.22 Å)", "O2": "1 Pb at 2.03 Å, 1 Hg at 2.61 Å (Pb–O–Hg 129°) and 4 Cs (3 at 3.04 to 3.24 and 1 at 3.95 Å)"}, "shortest_distances_of_other_pairs_Å": {"Pb–Hg": 3.58, "Cs–Pb": 3.8}, "lowest_mixture_of_other_formulas": [{"formula": "Cs2PbO3", "space_group": "Cmcm", "share_of_atoms": 0.75, "formation_energy_eV_per_atom": -1.354, "structure_is_from": "the Materials Project"}, {"formula": "HgO", "space_group": "Pnma", "share_of_atoms": 0.25, "formation_energy_eV_per_atom": -0.403, "structure_is_from": "the Materials Project"}], "energy_above_that_mixture_meV_per_atom": 36}, "structure": {"cell": {"a": 8.8, "b": 8.244, "c": 6.408, "beta": 130.89}, "sites": [["Cs", "2a", 0, 0, 0], ["Cs", "2b", 0, 0.2362, 0.5], ["Pb", "2a", 0, 0.5169, 0], ["Hg", "2b", 0, 0.7108, 0.5], ["O", "4c", 0.1371, 0.6846, 0.9072], ["O", "4c", 0.2305, 0.4223, 0.375]], "relaxed_in": "r²SCAN", "before_relaxation": {"source": "a calculated one from the Alexandria database", "space_group": "C2", "cell": {"a": 9.02, "b": 8.453, "c": 6.491, "beta": 131.32}, "sites": [["Cs", "2a", 0, 0, 0], ["Cs", "2b", 0, 0.2387, 0.5], ["Pb", "2a", 0, 0.5215, 0], ["Hg", "2b", 0, 0.7187, 0.5], ["O", "4c", 0.1387, 0.6872, 0.9121], ["O", "4c", 0.2275, 0.423, 0.3755]]}}, "notes_on_the_results": {"notes": ["Through its 4 O, Pb shares corners with 4 Hg. Through its 4 O, Hg shares corners with 4 Pb. That count leaves out Cs.", "No moments survive from a start with parallel spins.", "The band gap is indirect, from a point near k = (0.96, 0, −0.75) to Γ. The least direct gap lies at Γ. Here k is in the reciprocal axes of the conventional cell."]}, "run_times": {"relaxation_and_ground_state": ["The learned potential PET-MAD, first guess at the structure, which DFT may not use (8 atoms): 15 s on 4 vCPUs (AMD EPYC).", "r²SCAN single point, 3 runs (8 atoms): from 9 s (32 k-points) to 29 s (6×6×6 k-mesh) on 4 vCPUs (Intel Xeon), summing to 57 s.", "r²SCAN relaxation (8 atoms, 60 k-points, 6 steps): 19 s on 4 vCPUs (Intel Xeon).", "r²SCAN single point with band energies, 3 runs (8 atoms, 60 k-points): from 15 s (bands at 15 k-points) to 42 s (bands at 117 k-points) on 4 vCPUs (Intel Xeon), summing to 74 s.", "r²SCAN+SOC single point with band energies (8 atoms, 32 k-points, bands at 13 k-points): 24 s on 4 vCPUs (Intel Xeon).", "Together these used 13 vCPU-minutes."]}}